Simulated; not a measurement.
{"formula": "PbF2", "space_group": "Fm-3m", "property": "the optical frequencies, with the atoms that move in each", "method": {"name": "lattice dynamics at Γ, starting from the crystal as relaxed in revTPSS", "program": "VASP 6.6.1", "run_in": "revTPSS", "as_run": ["VASP calculated the vibrations at Γ from displacements in revTPSS, for the relaxed crystal."], "in_general": "The harmonic frequencies at the zone centre of the primitive cell are calculated in the ground state's own method and magnetic order, for a metal or an insulator. They leave out the longitudinal shift, anharmonicity and the rest of the zone, so they can't show that a crystal is stable. Against 15 or more crystals' measurements, r²SCAN's and HSE06's highest frequency was typically 2 or 3% off, more if soft. Our DFT code gives the force constants, or VASP the forces on displaced atoms, from which our own scripts take them. The scripts impose the crystal's symmetry and the acoustic sum rule, and find the modes."}, "notes": ["VASP calculated the vibrations at Γ from displacements in revTPSS, for the relaxed crystal."], "values": {"lowest_optical_vibration_at_Γ_in_cm⁻¹": 105, "highest_vibration_at_Γ_without_the_longitudinal_shift_in_cm⁻¹": 244}, "structure": {"cell": {"a": 5.938}, "sites": [["Pb", "4a", 0, 0, 0], ["F", "8c", 0.25, 0.25, 0.25]], "relaxed_in": "revTPSS", "starting_structure": "a measured one from the Crystallography Open Database"}, "notes_on_the_results": {"notes": ["Optical vibrations at Γ in cm⁻¹, each with the element that has the largest share of its kinetic energy: 105 (×3, 85% F), 244 (×3, 100% F). In a polar crystal these are the transverse frequencies.", "Each element's frequency in cm⁻¹, if one of its atoms moved in every primitive cell, all in step, with the other atoms held, as a root mean square over sites and directions: Pb 41 and F 186. The root mean square of all the frequencies at Γ, with the three acoustic ones as zero, is 154 cm⁻¹."]}, "run_times": {"this_calculation": ["VASP, revTPSS forces in one displaced cell for Γ phonons, 2 runs (3 atoms, 6×6×6 k-mesh): 29 to 42 s each on 16 vCPUs (AMD EPYC)."]}}